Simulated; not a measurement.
{"formula": "NdPt2", "space_group": "Fd-3m", "property": "relaxed structure and ground state", "method": {"name": "r²SCAN0", "program": "our DFT code", "in_general": "The crystal is relaxed with density functional theory in our DFT code, a plane-wave PAW code, using r²SCAN0, a hybrid of r²SCAN with a quarter of exact exchange, with spin. DFT starts from a learned potential's guess (PET-MAD or PET-OMat) where that lies near the starting structure, and from the starting structure too where the guess goes far. A few collinear magnetic orders are tried wherever a moment survives, and the relaxation keeps the starting symmetry unless such an order lowers it. All this is at 0 K, for perfectly ordered crystals, without zero-point energy, spin–orbit coupling, a Hubbard U or long-range dispersion forces. Here r²SCAN relaxes each crystal first and searches its magnetic orders. r²SCAN0 then relaxes it again on a coarser k-mesh, and its energy is corrected to the usual mesh by the change that r²SCAN shows between the two. In HSE06, where we tested it, that leaves an error of about 2 meV per atom in an insulator, and up to 20 in a metal. Where both functionals give a crystal no moments and a gap of over 0.15 eV, and r²SCAN shows that the coarser mesh displaces its structure, that is corrected in the same way.", "caveats": ["Holding 4f in the core can leave false steps in formation energy against La and Lu, which keep it in the valence. We haven't measured them in r²SCAN0. A frozen 4f shell overstates the lanthanides' contraction. In our r²SCAN tests against measured cells, insulators' volumes were typically 2% too large with Pr or Nd and 1 to 2% too small with Dy to Tm, against 0.5% too large with Y, La or Lu.", "Our PAW files hold the 4f electrons of Nd in the core, as those of a trivalent ion, so its 4f moments and levels are left out unless a method treats that shell by name."]}, "notes": ["Nd is calculated as trivalent, with its 4f electrons held in the core, so their moment and levels are left out. Its PAW file is pslibrary's, regenerated by Quantum ESPRESSO 7.5's atomic code with an added f projector that was set by agreement with VASP.", "Holding 4f in the core can leave false steps in formation energy against La and Lu, which keep it in the valence. We haven't measured them in r²SCAN0. A frozen 4f shell overstates the lanthanides' contraction. In our r²SCAN tests against measured cells, insulators' volumes were typically 2% too large with Pr or Nd and 1 to 2% too small with Dy to Tm, against 0.5% too large with Y, La or Lu.", "r²SCAN0 began from r²SCAN's result, and ran on a coarser k-mesh. Its energy is corrected to the usual mesh by the change that r²SCAN shows between the two, which in a metal leaves it uncertain by 5 to 20 meV per atom."], "caution": "Some of these results are doubtful; see the notes after them.", "structure": {"origin_choice": 2, "cell": {"a": 7.715}, "sites": [["Nd", "8a", 0.125, 0.125, 0.125], ["Pt", "16d", 0.5, 0.5, 0.5]], "relaxed_in": "r²SCAN0", "starting_structure": "a measured one from the Crystallography Open Database", "before_relaxation": {"space_group": "Fd-3m", "origin_choice": 2, "cell": {"a": 7.694}, "sites": [["Nd", "8a", 0.125, 0.125, 0.125], ["Pt", "16d", 0.5, 0.5, 0.5]]}}, "values": {"volume_Å3_per_atom": 19.13, "density_g_per_cm3": 15.46, "band_gap_eV": 0.0, "magnetic_order_without_4f_moments": "none"}, "measured": ["Measured at an unlisted temperature: a = 7.694 Å (Compton and Matthias, Acta Crystallographica 12, 651, 1959; COD 2310887). The relaxed volume is 0.8% larger."], "notes_on_the_results": {"notes": ["Relaxed NdPt₂: space group Fd-3m, 6 atoms in the primitive cell, 19.13 Å³ per atom, 15.46 g/cm³", "Neighbours: Nd has 12 Pt at 3.20 Å and 4 Nd at 3.34 Å. Pt has 6 Pt at 2.73 Å and 6 Nd at 3.20 Å [icosahedron].", "Formation energy: −1.329 eV per atom, from double hcp Nd (space group P6_3/mmc) and fcc Pt (space group Fm-3m; taken without spin, since in our test a weakly magnetic state that lay 0.09 eV per atom lower on a coarse k-mesh couldn't be kept through a relaxation).", "Magnetism: no moments. Nd's 4f moment is left out, since its 4f electrons are held in the core. No lower state with moments came from a search in r²SCAN, or from a start with high spins in r²SCAN0.", "r²SCAN had relaxed the crystal to 19.45 Å³ per atom.", "Band gap (r²SCAN0): none, so it is a metal."], "on_the_method": {"caveats": ["Formation energy: −1.329 eV per atom, from double hcp Nd (space group P6_3/mmc) and fcc Pt (space group Fm-3m; taken without spin, since in our test a weakly magnetic state that lay 0.09 eV per atom lower on a coarse k-mesh couldn't be kept through a relaxation)."]}}, "run_times": {"this_calculation": ["The learned potential PET-OMat, first guess at the structure, which DFT may not use (6 atoms): 8 s on 4 vCPUs (Intel Xeon).", "Our DFT code, r²SCAN single point, 7 runs (6 atoms): from 4 s (5×5×5 k-mesh) to 6 s (9×9×9 k-mesh) on 4 vCPUs (AMD EPYC), summing to 37 s.", "Our DFT code, r²SCAN relaxation (6 atoms, 7×7×7 k-mesh, 4 steps): 7 s on 4 vCPUs (AMD EPYC).", "Our DFT code, r²SCAN0 single point, 3 runs (6 atoms, 5×5×5 k-mesh): from 22 s to 3.0 min (spin-polarised) on 16 vCPUs, summing to 4.6 min.", "Our DFT code, r²SCAN0 relaxation (6 atoms, 5×5×5 k-mesh, 5 steps): 63 s on 16 vCPUs (AMD EPYC).", "Together these used 93 vCPU-minutes."]}}